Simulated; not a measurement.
{"material": "amorphous Sb₃₄P₁₄Te₅₂", "nominal_atomic_percent": {"P": 14.0, "Sb": 34.0, "Te": 52.0}, "how_its_cells_were_made": "A learned potential (a NEP) cooled 6 melts of about 100 atoms (starting temperature 1200 K) at 0.7 to 6.3 K/ps, under 0.3 GPa, and another, PET-MAD, annealed them. VASP, in r²SCAN+rVV10 without spin, then relaxed each glass's atoms and volume at 0 K. The melts were cooled under a load, which was chosen to bring six trial glasses near their measured densities. So fast a quench leaves more disorder than a real glass has, and the composition may really crystallise or unmix.", "cell": "Number 2 of 6. One cell's values scatter about the glass's.", "atoms_in_the_cell": {"P": 14, "Sb": 34, "Te": 52}, "structure": {"method": "A learned potential's quench, last relaxed in r²SCAN+rVV10 by our DFT code.", "cubic_cell_side_angstrom": 15.013, "positions_angstrom": {"P": [[1.44, 7.37, 9.91], [1.69, 10.03, 4.56], [2.73, 10.87, 6.32], [1.67, 12.92, 2.94], [4.43, 13.45, 7.01], [2.66, 14.2, 5.93], [1.25, 12.57, 6.43], [0.41, 11.88, 4.49], [2.22, 9.6, 8.06], [15.0, 9.34, 7.63], [1.59, 6.29, 7.97], [2.69, 7.79, 6.79], [3.07, 14.41, 3.74], [0.49, 7.49, 6.45]], "Sb": [[0.07, 14.16, 1.21], [7.39, 1.46, 14.87], [4.39, 3.09, 3.93], [5.18, 9.54, 14.58], [4.49, 3.96, 9.77], [10.27, 0.54, 1.89], [8.39, 9.0, 6.01], [2.8, 12.41, 12.73], [10.6, 7.79, 12.7], [1.29, 1.49, 6.68], [12.5, 6.23, 6.52], [3.51, 11.02, 2.87], [8.81, 3.0, 11.5], [4.81, 3.59, 12.68], [13.02, 9.67, 0.6], [13.1, 0.78, 3.97], [14.56, 14.6, 9.81], [0.91, 4.1, 14.96], [12.11, 10.59, 6.2], [12.66, 2.69, 11.41], [5.99, 12.72, 5.06], [11.95, 2.42, 7.39], [5.24, 0.87, 7.38], [12.82, 4.86, 2.66], [4.04, 7.37, 3.26], [13.08, 10.97, 11.39], [12.25, 12.96, 13.34], [1.45, 5.17, 11.22], [5.14, 10.16, 10.49], [7.88, 7.15, 1.25], [7.21, 6.37, 8.01], [10.67, 4.06, 14.75], [8.47, 13.11, 6.67], [10.05, 11.14, 10.14]], "Te": [[7.53, 14.99, 8.66], [3.06, 0.25, 14.38], [14.33, 0.47, 12.45], [10.46, 1.5, 13.45], [14.22, 5.12, 12.96], [9.74, 10.95, 4.53], [13.51, 2.58, 0.82], [10.88, 5.45, 11.1], [2.16, 0.44, 9.19], [9.64, 3.36, 2.29], [6.31, 1.15, 4.79], [11.16, 7.26, 0.46], [7.29, 10.31, 12.41], [1.93, 5.44, 3.92], [4.86, 6.77, 9.6], [2.63, 8.95, 1.18], [1.89, 1.57, 3.38], [0.04, 11.83, 14.67], [12.07, 7.53, 4.09], [2.92, 9.63, 12.28], [0.13, 6.32, 1.69], [3.1, 6.03, 13.33], [4.84, 12.92, 10.8], [14.06, 14.62, 6.35], [14.05, 8.91, 13.07], [4.65, 12.26, 0.07], [6.27, 5.79, 5.31], [0.51, 11.99, 10.37], [10.72, 10.93, 14.63], [7.18, 3.65, 8.74], [13.98, 3.83, 5.03], [7.73, 7.47, 12.86], [2.32, 2.17, 12.46], [11.63, 12.57, 8.23], [3.37, 4.08, 6.35], [8.77, 6.7, 4.12], [5.32, 5.81, 1.33], [12.79, 13.29, 2.54], [7.71, 11.0, 8.45], [7.08, 9.79, 1.73], [9.71, 13.37, 11.85], [7.94, 14.08, 1.35], [14.04, 8.1, 9.61], [5.65, 9.92, 5.68], [10.82, 1.19, 9.7], [7.9, 4.55, 13.85], [10.18, 4.59, 6.76], [6.6, 1.02, 12.16], [10.36, 0.46, 4.74], [11.14, 8.57, 7.87], [14.17, 3.36, 8.91], [4.72, 1.76, 0.91]]}}, "density": {"method": "The volume that VASP's r²SCAN+rVV10 gave after the learned potential's quench.", "known_error": "It was about 4% under the measured density in 32 chalcogenide glasses and films.", "g_per_cm3": 5.5}, "thermal_conductivity": {"method": "Calculated by the harmonic theory of Allen and Feldman, in r²SCAN+rVV10 without spin, by our plane-wave PAW DFT code. That relaxed the cell's atoms again at its volume, to 0.003 eV/Å, and found its force constants by perturbation theory, at 300 eV and Γ. They were interpolated to 4×4×4 wavevectors, with the long-ranged forces of the Born charges. A mode's diffusivity sums its couplings to the others by the heat flux, and we gave that sum's delta function a Gaussian's standard deviation of 0.29 meV, which is four spacings of the lower half of the modes. The modes have Bose–Einstein statistics, and the structure is frozen at every temperature. Anharmonicity, the long free paths of sound waves, any electrons' heat and a film's interfaces are left out.", "known_error": "It usually reads low, and it failed its check on changes. For about 35 chalcogenide glasses and films at room temperature, it gave a median of about 0.75 of the measured value, and 0.6 to 1.15 for eight in ten. Most bulk selenides read about 0.7, as did Ge₂Sb₂Te₅, the best-measured film, while one laboratory's films and two Te-rich glasses mostly read high. It followed the changes among bulk Ge–Ga–Se glasses, but among like tellurides it did worse than assuming none. Other temperatures are unchecked, and many such glasses soften or crystallise below 600 K.", "at_300_k_w_per_m_k": 0.154, "along_x_y_and_z_at_300_k_w_per_m_k": [0.151, 0.157, 0.153], "by_temperature_w_per_m_k": {"100 K": 0.144, "150 K": 0.15, "200 K": 0.152, "250 K": 0.153, "300 K": 0.154, "400 K": 0.154, "500 K": 0.155, "600 K": 0.155}}, "dielectric_response": {"method": "Perturbation theory in r²SCAN+rVV10 by our DFT code, on one shifted k-point, with the ions' part from the harmonic modes at Γ. One soft mode can dominate that part in a cell.", "known_error": "These weren't checked against measurements, and defect levels in a quenched cell's gap can inflate them. In 99 chalcogenide cells the electronic constant was a median 6% above that of a method in VASP, and the static one 9%. In this cell, the program warned that the k-points may be too few for this response.", "electronic_dielectric_constant": 19.8, "static_dielectric_constant": 45.3, "mean_born_charges_e": {"P": -0.43, "Sb": 3.13, "Te": -1.93}}, "notes_on_the_results": {"remarks": ["3 of the 6 melts showed Bragg peaks at first, and ended amorphous only when cooled again, faster."]}, "run_times": ["r²SCAN+rVV10 relaxation, perturbation theory with a field and Allen–Feldman sums in our DFT code (100 atoms): 2,804 s on 16 vCPUs (AMD EPYC)."]}